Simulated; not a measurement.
{"formula": "ZrTiSi2", "space_group": "Pmn2_1", "property": "band gap", "method": {"name": "HSE06, without phonons or spin–orbit coupling", "program": "dft", "known_error": "In our tests HSE06 closed several narrow gaps, of up to 0.3 eV, and an optical one of 0.75 eV. A zero can also be false where the real crystal has a lower symmetry."}, "structure": {"cell": {"a": 3.713, "b": 6.755, "c": 5.173}, "sites": [["Zr", "2a", 0, 0.076, 0], ["Ti", "2a", 0, 0.5744, 0.2479], ["Si", "2a", 0, 0.2224, 0.5145], ["Si", "2a", 0, 0.6907, 0.7339]], "relaxed_in": "r²SCAN", "starting_structure": "a calculated one from the Open Quantum Materials Database"}, "values": {"band_gap_eV": 0.0}, "ground_state": {"method": "r²SCAN", "program": "dft", "energy_above_hull_meV_per_atom": 20, "band_gap_eV": 0.0, "magnetic_order": "none"}, "notes_on_the_results": {"notes": ["The valence and conduction bands overlap, by at least 0.53 eV."]}, "run_times": {"this_property": ["HSE06 single point with band energies (8 atoms, 120 k-points, bands at 12 k-points): 23 s on 16 vCPUs (AMD EPYC)."]}}